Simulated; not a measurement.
{"material": "amorphous SiO₂/largely crystalline HfO₂ with an oxide layer of 75% Th and 25% Sr", "family": "dipole layers between amorphous silica and largely crystalline hafnia", "design": {"dopant": "Sr", "codopant": "Th", "share": 75}, "added_cations_1e14_per_cm2": {"Sr": 1.81, "Th": 5.44}, "method": "Learned potentials made this structure. NEP89 quenched the two films, and PET-MAD relaxed them, and then, with every mass set to 25 u, melted the middle of the stack at 5000 K, held it at 3200 K for 4.5 ps, cooled it to 1400 K in 9 ps and then to 100 K, and relaxed it. r²SCAN at 500 eV (PAW, Γ point, dipole correction) then relaxed it for up to 12 steps, towards 0.12 eV/Å. Atoms tagged 0 stayed where the potentials put them, and those tagged 2 moved as one body. The undoped stacks' and crystalline oxides' values were calculated beforehand in the DFT code, with the same PAW files. A threshold shift is the vacuum step of a blank, which is the same stack with a layer of HfO₂, less this stack's.", "check_against_measurements": "This method missed its check: for six elements, differences between mean shifts were 0.32 V off, where 0.25 was allowed and predicting no change gives 0.44. That supports a large change's direction, and not its size. The other quantities are unchecked. Measured with Sr alone, in other stacks: the most negative of five caps of unknown dose (Kirsch et al., Applied Physics Letters, 2008), whose shifts were 0.25 to 0.6 V in size (Sivasubramani et al., VLSI Symposium 2007). No measured shift was compared for Th.", "limits": "There is no silicon channel, gate metal or fixed charge, and the layer was put at the interface by hand. The potentials have no explicit long-range electrostatics. PET-MAD's energies favour large dipoles more than r²SCAN's do, so it probably exaggerates differences between layers. The slab's free faces can set its gap. The melt's height is fixed by an assumed volume for each oxide, which the added thickness mostly repeats.", "note": "This is one small glass. Its step scatters from glass to glass by 0.6 to 1.2 V, depending on the layer, so only the mean of many is a prediction. A state's shares are as the DFT code divides it among the atoms, and another division would give other shares.", "zero_of_the_shifts": "The blank only adds HfO₂ to HfO₂, which should shift nothing, yet its vacuum step lies 0.26 ± 0.05 V from that of the stack with no layer, for an unknown cause. So the zero of these shifts is unsure by about that much, and those from the blank were mostly more negative than the measured ones.", "threshold_shift_of_all_cells_V": {"mean": -0.555, "standard_error": 0.072, "cells": 128, "mean_from_the_stack_with_no_layer": -0.291}, "r2SCAN": {"vacuum_step_hafnia_less_silica_eV": -0.67, "slab_gap_eV": 4.43, "highest_filled_state_shares": {"O": 0.93, "Si": 0.0, "Hf": 0.02, "Sr": 0.0, "Th": 0.04}, "lowest_empty_state_shares": {"O": 0.58, "Si": 0.12, "Hf": 0.02, "Sr": 0.01, "Th": 0.28}, "threshold_shift_V": -0.126, "largest_force_left_eV_per_angstrom": 0.12, "dopants": {"Sr": {"effective_coordination_number": 5.33, "oxygen_bond_angstrom": 2.606, "share_of_its_oxygens_on_Si": 0.5, "share_of_its_oxygens_on_Hf": 0.6}, "Th": {"effective_coordination_number": 5.16, "oxygen_bond_angstrom": 2.291, "share_of_its_oxygens_on_Si": 0.61, "share_of_its_oxygens_on_Hf": 0.39}}, "Si_O_Si_bridges": 39, "oxygens_on_one_Si": 18, "O_O_bonds": 0}, "structure_from_the_learned_potentials": {"cell_angstrom": [10.5, 10.5, 29.0], "elements": "O Si O O Si O O O Si O O O Si Si O O Si O O Si Si Si O O O O O O O Si Si O O Si O Si Si O Si O O O O O O O Si O O Si O Si O Si O Si O O O Si O O O Si O O Si Si O O O O O O Hf O O Hf O Hf O Hf O O Hf O O O O O O Hf O O Hf Hf O O Hf O Hf O O O O O O Hf Hf Hf O Hf O Hf Hf O Hf O O O O Hf O O O Hf Hf O O Hf O O O Hf O O Hf O O O Hf O O O O O O Sr Th O O O Th O O Th O Th Th Sr O O O Th O O", "tags": "1110100111100111100000000110110111001101000010001111101001101001000010112221222212112121221121211111221121111122211211221122122112221211122212211111111111111111111111", "positions_angstrom": [[8.145, 7.883, 16.864], [5.292, 0.36, 15.814], [6.002, 6.171, 8.866], [5.727, 4.44, 7.119], [0.121, 8.276, 11.07], [9.86, 3.636, 5.719], [4.069, 10.345, 7.457], [5.395, 9.09, 12.172], [0.438, 2.925, 15.004], [6.89, 3.784, 9.459], [6.47, 6.647, 12.177], [3.89, 1.062, 5.115], [5.192, 7.603, 5.903], [4.219, 9.812, 13.101], [1.05, 4.694, 9.815], [3.15, 5.914, 9.01], [1.543, 6.123, 9.142], [2.062, 2.992, 5.468], [9.553, 6.292, 5.877], [6.739, 4.906, 8.276], [4.602, 10.347, 5.912], [10.162, 10.208, 6.345], [0.714, 2.523, 7.655], [4.682, 3.587, 5.031], [3.867, 2.398, 7.374], [6.021, 9.417, 15.867], [2.22, 2.822, 11.511], [0.279, 1.008, 5.548], [8.705, 1.993, 8.784], [8.395, 8.602, 9.195], [3.622, 2.554, 5.754], [1.155, 7.435, 10.057], [0.563, 9.467, 12.063], [5.939, 7.834, 11.195], [6.201, 0.14, 6.08], [4.479, 6.776, 8.747], [9.183, 7.304, 15.717], [10.111, 3.64, 11.766], [4.22, 1.172, 8.4], [3.278, 1.168, 9.695], [7.399, 4.626, 5.143], [4.439, 8.884, 5.205], [8.222, 4.952, 7.59], [5.248, 6.187, 5.108], [5.838, 1.426, 8.9], [1.017, 6.368, 7.584], [5.783, 4.693, 5.526], [9.318, 7.638, 8.213], [10.486, 6.703, 16.456], [0.875, 3.408, 10.81], [0.447, 1.878, 10.129], [3.39, 1.686, 11.254], [5.315, 0.006, 18.482], [8.778, 4.847, 6.043], [3.509, 8.79, 14.086], [7.301, 9.563, 6.582], [8.658, 9.953, 5.804], [10.007, 4.188, 14.545], [9.846, 7.069, 11.826], [10.303, 7.266, 6.968], [7.56, 1.721, 11.083], [10.142, 0.188, 7.899], [4.367, 7.405, 7.273], [7.216, 2.159, 9.536], [7.586, 9.566, 8.185], [0.325, 8.695, 6.314], [10.347, 1.604, 8.666], [0.586, 2.57, 6.04], [7.276, 8.149, 10.266], [6.732, 8.081, 6.18], [9.547, 9.222, 10.181], [4.669, 7.701, 10.113], [8.726, 9.412, 21.955], [5.227, 6.69, 22.154], [1.728, 8.164, 23.54], [10.283, 8.055, 19.631], [3.469, 1.768, 23.964], [10.473, 0.327, 22.434], [5.22, 4.16, 21.957], [10.474, 5.576, 22.44], [7.234, 8.091, 19.642], [5.229, 8.163, 23.544], [3.428, 5.279, 20.31], [8.814, 5.469, 18.252], [6.975, 0.326, 22.441], [1.782, 5.136, 18.338], [6.972, 1.765, 23.969], [10.458, 10.423, 16.598], [10.477, 9.459, 23.907], [1.725, 6.689, 22.152], [8.566, 0.297, 18.292], [8.651, 3.996, 19.771], [1.723, 1.44, 22.148], [10.484, 5.254, 20.273], [8.721, 2.912, 23.545], [1.754, 9.12, 19.811], [3.462, 10.491, 20.314], [5.205, 7.693, 18.203], [6.834, 1.45, 18.661], [5.085, 2.581, 18.242], [1.721, 2.911, 23.541], [6.98, 9.459, 23.917], [8.026, 3.011, 18.024], [10.34, 2.778, 19.557], [3.476, 7.02, 23.964], [3.519, 8.011, 20.049], [1.889, 10.426, 18.288], [5.13, 3.87, 19.926], [0.255, 1.256, 18.075], [3.509, 6.524, 18.538], [10.473, 1.765, 23.965], [3.474, 5.576, 22.439], [8.726, 6.69, 22.153], [3.545, 1.17, 18.633], [1.681, 3.785, 19.833], [8.724, 1.442, 22.151], [0.191, 6.423, 18.472], [1.979, 2.458, 18.096], [3.479, 9.462, 23.915], [10.478, 7.017, 23.968], [1.831, 7.741, 18.198], [8.759, 9.434, 19.866], [5.232, 9.41, 21.959], [5.225, 1.438, 22.155], [6.969, 5.346, 20.183], [8.728, 8.163, 23.541], [6.974, 5.575, 22.442], [3.594, 6.074, 16.445], [6.908, 2.761, 20.204], [3.474, 0.326, 22.438], [6.964, 4.208, 23.918], [1.731, 9.411, 21.954], [10.157, 2.53, 16.437], [5.221, 2.914, 23.543], [7.004, 0.074, 20.345], [0.047, 0.063, 20.195], [5.322, 9.048, 19.825], [8.715, 4.162, 21.96], [6.978, 7.016, 23.969], [1.721, 4.16, 21.958], [6.844, 6.444, 18.334], [10.466, 4.208, 23.914], [3.47, 4.211, 23.915], [6.669, 5.545, 16.512], [9.627, 8.58, 14.824], [6.6, 1.344, 16.235], [3.424, 2.694, 20.14], [1.64, 8.838, 15.822], [8.161, 4.07, 16.0], [5.136, 3.41, 14.766], [5.01, 0.444, 14.115], [8.44, 6.255, 14.723], [6.237, 2.198, 13.129], [1.972, 3.314, 15.231], [3.908, 0.87, 16.48], [8.383, 10.172, 15.88], [4.768, 2.432, 11.544], [9.761, 0.841, 12.263], [3.772, 3.828, 16.343], [5.382, 7.201, 15.045], [5.098, 5.151, 18.411], [8.124, 0.663, 13.69], [3.302, 0.335, 12.183], [8.672, 5.44, 12.612], [0.284, 1.663, 13.952], [7.56, 3.866, 13.655]]}, "structure_after_r2SCAN": {"cell_angstrom": [10.5, 10.5, 29.0], "elements": "O Si O O Si O O O Si O O O Si Si O O Si O O Si Si Si O O O O O O O Si Si O O Si O Si Si O Si O O O O O O O Si O O Si O Si O Si O Si O O O Si O O O Si O O Si Si O O O O O O Hf O O Hf O Hf O Hf O O Hf O O O O O O Hf O O Hf Hf O O Hf O Hf O O O O O O Hf Hf Hf O Hf O Hf Hf O Hf O O O O Hf O O O Hf Hf O O Hf O O O Hf O O Hf O O O Hf O O O O O O Sr Th O O O Th O O Th O Th Th Sr O O O Th O O", "tags": "1110100111100111100000000110110111001101000010001111101001101001000010112221222212112121221121211111221121111122211211221122122112221211122212211111111111111111111111", "positions_angstrom": [[8.096, 7.768, 16.587], [5.152, 0.187, 15.601], [6.002, 6.162, 8.886], [5.727, 4.44, 7.119], [0.161, 8.219, 11.016], [9.86, 3.636, 5.719], [4.069, 10.345, 7.457], [5.376, 9.215, 11.982], [0.406, 2.998, 14.66], [6.899, 3.772, 9.449], [6.277, 6.687, 12.116], [3.89, 1.062, 5.115], [5.192, 7.603, 5.903], [4.113, 9.797, 12.89], [1.043, 4.684, 9.731], [3.176, 5.875, 8.992], [1.573, 6.108, 9.112], [2.062, 2.992, 5.468], [9.553, 6.292, 5.877], [6.739, 4.906, 8.276], [4.602, 10.347, 5.912], [10.162, 10.208, 6.345], [0.714, 2.523, 7.655], [4.682, 3.587, 5.031], [3.867, 2.398, 7.374], [5.882, 9.244, 15.579], [2.203, 2.902, 11.443], [0.279, 1.008, 5.548], [8.713, 2.012, 8.742], [8.402, 8.6, 9.187], [3.622, 2.554, 5.754], [1.223, 7.438, 10.007], [0.616, 9.366, 12.04], [5.888, 7.887, 11.115], [6.201, 0.14, 6.08], [4.479, 6.776, 8.747], [9.091, 7.219, 15.384], [10.004, 3.65, 11.548], [4.22, 1.172, 8.4], [3.212, 1.191, 9.628], [7.399, 4.626, 5.143], [4.439, 8.884, 5.205], [8.222, 4.952, 7.59], [5.248, 6.187, 5.108], [5.839, 1.42, 8.851], [1.017, 6.368, 7.584], [5.783, 4.693, 5.526], [9.318, 7.638, 8.213], [10.4, 6.588, 16.078], [0.845, 3.413, 10.733], [0.47, 1.833, 10.112], [3.332, 1.735, 11.172], [5.209, -0.092, 18.113], [8.778, 4.847, 6.043], [3.407, 8.682, 13.76], [7.301, 9.563, 6.582], [8.658, 9.953, 5.804], [9.959, 4.25, 14.212], [9.828, 6.999, 11.655], [10.303, 7.266, 6.968], [7.551, 1.625, 10.99], [10.142, 0.188, 7.899], [4.367, 7.405, 7.273], [7.214, 2.14, 9.483], [7.586, 9.566, 8.185], [0.325, 8.695, 6.314], [10.347, 1.604, 8.666], [0.586, 2.57, 6.04], [7.283, 8.128, 10.246], [6.732, 8.081, 6.18], [9.567, 9.218, 10.164], [4.636, 7.774, 10.03], [8.619, 9.303, 21.577], [5.119, 6.58, 21.776], [1.62, 8.054, 23.162], [10.163, 7.96, 19.241], [3.361, 1.658, 23.586], [10.366, 0.218, 22.056], [5.112, 4.051, 21.579], [10.366, 5.466, 22.063], [7.13, 8.006, 19.292], [5.122, 8.053, 23.166], [3.311, 5.191, 19.943], [8.716, 5.346, 17.875], [6.867, 0.216, 22.063], [1.695, 5.059, 17.949], [6.865, 1.656, 23.591], [10.354, 10.45, 16.157], [10.369, 9.349, 23.529], [1.617, 6.579, 21.774], [8.476, 0.195, 17.936], [8.559, 3.888, 19.406], [1.616, 1.33, 21.77], [10.387, 5.167, 19.891], [8.613, 2.802, 23.167], [1.615, 9.042, 19.44], [3.36, 10.398, 19.942], [5.108, 7.605, 17.884], [6.729, 1.356, 18.321], [4.991, 2.483, 17.897], [1.614, 2.802, 23.163], [6.872, 9.349, 23.539], [7.981, 2.864, 17.67], [10.256, 2.692, 19.203], [3.369, 6.91, 23.586], [3.39, 7.936, 19.683], [1.738, 10.368, 17.943], [5.025, 3.78, 19.555], [0.156, 1.227, 17.662], [3.396, 6.473, 18.185], [10.366, 1.655, 23.587], [3.367, 5.467, 22.061], [8.618, 6.58, 21.775], [3.42, 1.079, 18.278], [1.592, 3.708, 19.455], [8.616, 1.333, 21.774], [0.094, 6.329, 18.096], [1.894, 2.402, 17.722], [3.371, 9.352, 23.537], [10.37, 6.907, 23.59], [1.707, 7.67, 17.828], [8.657, 9.332, 19.505], [5.124, 9.3, 21.581], [5.117, 1.329, 21.777], [6.863, 5.25, 19.804], [8.62, 8.053, 23.164], [6.866, 5.465, 22.064], [3.51, 6.059, 16.086], [6.812, 2.676, 19.846], [3.366, 0.216, 22.06], [6.857, 4.098, 23.54], [1.623, 9.301, 21.576], [10.144, 2.584, 16.087], [5.113, 2.804, 23.165], [6.895, -0.018, 19.973], [-0.071, -0.051, 19.865], [5.209, 8.962, 19.464], [8.608, 4.052, 21.582], [6.871, 6.906, 23.591], [1.614, 4.051, 21.58], [6.738, 6.371, 17.986], [10.359, 4.098, 23.536], [3.362, 4.101, 23.537], [6.553, 5.465, 16.184], [9.506, 8.507, 14.505], [6.456, 1.182, 15.969], [3.321, 2.608, 19.78], [1.522, 8.78, 15.426], [8.116, 4.04, 15.719], [5.127, 3.362, 14.519], [4.89, 0.371, 13.928], [8.285, 6.202, 14.418], [6.184, 2.089, 13.005], [1.938, 3.399, 14.86], [3.739, 0.69, 16.187], [8.225, 10.042, 15.628], [4.734, 2.442, 11.398], [9.708, 0.693, 12.104], [3.713, 3.844, 16.043], [5.295, 7.05, 14.604], [4.958, 5.066, 18.05], [8.063, 0.599, 13.543], [3.188, 0.369, 12.055], [8.605, 5.341, 12.358], [0.273, 1.735, 13.621], [7.535, 3.76, 13.411]]}, "run_times": ["melt and quench of 2 cells with the learned potential PET-MAD, 64 runs (166 atoms): 2,112 to 5,669 s each on 4 vCPUs (AMD EPYC, Intel Xeon).", "r²SCAN relaxation, 128 runs (166 atoms): 172 to 1,540 s each on 16 vCPUs (AMD EPYC, Intel Xeon).", "HSE06 single point, 4 runs (166 atoms): 456 to 964 s each on 16 vCPUs (AMD EPYC, Intel Xeon)."]}